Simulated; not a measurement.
{"property": "formation energy and charge levels of a defect in a 2D semiconductor or insulator", "host": "monolayer MoTe₂ (2H)", "formula": "MoTe2", "defect": "Re on a site of Mo beside F on a site of Te", "symbol": "Re_Mo–F_Te", "series": ["Atoms on a site of Mo, beside F on a site of Te, in monolayer MoTe₂, with what is put in changing", "Monolayers with Re on the site of a cation beside F on the site of an anion, with the host changing"], "method": "Plane-wave PAW DFT in our DFT code, on a free-standing monolayer that repeats only in its plane, with no symmetry and no vibrations. r²SCAN+rVV10 made 97 rough relaxations in a cell of 36 sites at one k-point, from different sites, remade bonds, random moves and net spins, and from the lowest neutral shapes among 120 relaxations in a learned potential. The search had no starts from the learned potential PET-MAD. In 3,051 other cases its starts gave a neutral form over 0.1 eV (4% of a typical gap) below the other first starts' in 1.0%, and such a form of another defect in 2.4%. That test covered only neutral states. r²SCAN+rVV10 relaxed the lowest few at each charge in the main cell of 108 sites at Γ, and HSE06, which has no dispersion here, relaxed the lowest few of those, and each charge's shape at the next. r²SCAN+rVV10 also tried HSE06's lowest. rev-vdW-DF2 relaxed only r²SCAN+rVV10's lowest, or failing that HSE06's. Each of these three functionals has its own lattice, which is held. Forces were brought under 0.025 eV/Å. The charges from −2 to +2 were tried. The screened hybrid is a single point on HSE06's structure. It is r²SCAN with a share of exact exchange that follows the sheet's calculated screening, from 5% at short range to 100% at long range. Spin–orbit coupling is only in the values that name it, which are single points with any moment along the normal. Each listed charge's lowest state in the main cell was tested by our DFT code's search for lower electronic states. A charged cell is corrected to a lone defect by our own form of the dielectric-slab correction (after Komsa and others, Phys. Rev. X 4, 031044), with r²SCAN+rVV10's static polarisabilities and the far atoms' potentials.", "lab_check_and_known_error": "This kind missed its lab check for levels, sites and ionisation energies, and passed it for the type of doping. The levels were measured by tunnelling in Mo and W dichalcogenides on substrates, while these sheets are free, and are themselves uncertain by 0.1 to 0.35 eV. With spin–orbit shifts added, HSE06's one-electron levels missed 21 measured depths by 0.30 eV on average (14% of the gap, against a mark of 10%), mostly by being shallower, and ordered 87% of clearly different pairs rightly. Its charge transition levels missed 12 by 0.29 eV (15%), the screened hybrid's by 0.27 (14%), and both ordered only 55% rightly. HSE06 had the measured type of doping in 24 of 26 cases, and the site, shape or spin in 10 of 14, some of them measured on thicker crystals, and two hosts' ionisation energies missed by 3% on average. Before doubtful measurements were set aside those were 25 of 29, 10 of 15 and, for three hosts, 6%. No formation energy was checked against a measurement. In r²SCAN+rVV10, and mostly in Mo and W dichalcogenides, a cell about twice as large moved formation energies and levels by 0.02 eV on average (under 1% of the mean energy or gap), though a shallow carrier's can move by 0.2. In that functional VASP repeated 49 formation energies to 0.02 eV on average (0.7% of their mean size), and 99 levels to under 0.01 eV (0.3% of the gap). In 59 cases from across this kind, a search with three times the starts found an HSE06 state that was over 0.1 eV lower (4% of a typical gap) at 10 of 195 charges, by up to 0.85 eV, though at none in a Mo or W dichalcogenide.", "definitions": "A defect counts as named while its guests stay near their sites and no other atom leaves its own by most of a bond. Other defects of the same atoms, such as swaps, weren't searched in full. Charge transition levels are thermodynamic, between the lowest shapes and spins found at each charge, and include the weakly screened energy of charging a sheet in vacuum. Of the band gaps, only the screened hybrid's and G₀W₀'s have that energy too, so a level just beyond another method's edge (a negative depth) can be inside a free sheet's gap. The screened hybrid's depths can be a few tenths of an eV too large, as its gap is mostly wider than G₀W₀'s and lacks spin–orbit coupling. A substrate or a dielectric would narrow the gap, and make donors and acceptors shallower. A carrier spreads over the cell if its mean weight on the outer half of the atoms is over 60% of that on all. A charge that is only such a carrier isn't counted, and a method that doesn't hold a charge has no value for its levels. A defect that is positive at mid-gap acts as a donor, and one that is negative as an acceptor, while a neutral one may still be a deep trap. There two charges are given where a level lies within 0.1 eV, and a neutral defect's spread carrier counts as given up. The screening length is 2π times the in-plane polarisability. One-electron levels are Kohn–Sham eigenvalues above that method's valence band, aligned by the far atoms with no charge correction. They're among the ten bands on either side of the last filled one, less those that spread over the cell. Without spin or spin–orbit coupling each holds two electrons. HSE06's solid reservoirs have r²SCAN+rVV10's cells, which are scaled to its own minimum unless they hold layers, chains or molecules. In a limit that is rich in one of the host's elements, the monolayer sets the other's, and no further compound is considered. A method in which the monolayer is unstable against its elements has no such limits. Heights count from the bent sheet, and nearest atoms are in Å from the defect's middle, with z along the normal. Moments are Hirshfeld's. A small v is a vacancy.", "notes": ["HSE06 suits metals poorly, so its formation energies that rest on metallic Re are less sure, though the levels don't rest on that. In HSE06, r²SCAN+rVV10 and rev-vdW-DF2 that metal has a cohesion of about 6.8, 8.0 and 8.1 eV an atom.", "Re_Mo–F_Te(-1) has another spin within 0.05 eV in HSE06, so its spin is undecided.", "Re_Mo–F_Te(-1) has opposed moments in HSE06, which favours them, so it may be a broken-symmetry stand-in for the true spin state. Its largest moment is 1.5 μB there, and 0.6 in r²SCAN+rVV10.", "Re_Mo–F_Te(-2) has another spin within 0.05 eV in HSE06, so its spin is undecided.", "Re_Mo–F_Te(-2) has opposed moments in HSE06, which favours them, so it may be a broken-symmetry stand-in for the true spin state. Its largest moment is 1.2 μB there, and 0.9 in r²SCAN+rVV10.", "Re_Mo–F_Te(-2) ended with other moments in rev-vdW-DF2 than it started with."], "host_values": {"lattice_constants_Å": {"HSE06": [3.512], "r²SCAN+rVV10": [3.54], "rev-vdW-DF2": [3.538]}, "bonds_in_HSE06_Å": {"Mo–Te": [2.7]}, "band_gap_eV": {"HSE06": 1.57, "screened hybrid": 1.9, "r²SCAN+rVV10": 1.17, "rev-vdW-DF2": 1.11, "r²SCAN+rVV10 with spin–orbit coupling": 1.04, "G₀W₀ from r²SCAN, on HSE06's structure": 1.67}, "valence_band_from_the_vacuum_eV": {"HSE06": -5.22, "screened hybrid": -5.4, "r²SCAN+rVV10": -5.08, "rev-vdW-DF2": -5.08, "r²SCAN+rVV10 with spin–orbit coupling": -4.95}, "static_screening_length_in_r²SCAN+rVV10_Å": 67.6, "carriers_trapped_by_the_perfect_sheet": {"about": "In the same cells and methods, the sheet with no defect was searched for a pair of holes or of electrons that traps itself, from joined atoms and broken bonds, and in HSE06 for a single carrier, from a few distortions. A positive depth means that they are lower trapped than in the band, and a negative one that the state is metastable. No barrier to trapping was calculated, and none of this was checked against a measurement.", "states": [{"carriers": "an electron", "structure_in_HSE06": "No bond is made or broken. The largest moment is 0.78 μB, on Mo.", "transition": "(0/-1)", "below_the_conduction_band_eV": {"HSE06": -0.06, "screened hybrid": 0.02}}, {"carriers": "two electrons", "structure_in_HSE06": "No bond is made or broken. The largest moment is 0.80 μB, on Mo.", "transition": "(0/-2)", "below_the_conduction_band_eV": {"HSE06": -0.33, "screened hybrid": -0.24}}]}, "formation_energy_eV_per_formula_unit": {"HSE06": -1.0, "r²SCAN+rVV10": -0.66, "rev-vdW-DF2": -0.53}}, "formation_energy_when_neutral_eV": {"from hcp Re, F₂ gas, bcc Mo and solid Te (P3_121)": {"HSE06": 0.28, "r²SCAN+rVV10": -0.02, "rev-vdW-DF2": 0.02}, "on the two limits": "They are lower bounds, since a guest's own compounds with the host's elements may form first, which can raise them by several eV.", "Mo-rich, with Re from hcp Re and F from F₂ gas": {"HSE06": -0.22, "r²SCAN+rVV10": -0.35, "rev-vdW-DF2": -0.25}, "Te-rich, with Re from hcp Re and F from F₂ gas": {"HSE06": -0.72, "r²SCAN+rVV10": -0.68, "rev-vdW-DF2": -0.52}}, "energy_to_part_it_into_its_two_neutral_defects_eV": {"HSE06": 0.19, "r²SCAN+rVV10": 0.24, "rev-vdW-DF2": 0.42}, "charge_with_the_Fermi_level_at_mid_gap": {"HSE06": "0", "screened hybrid": "0", "r²SCAN+rVV10": "0", "rev-vdW-DF2": "0"}, "charges_stable_within_the_gap": {"HSE06": [1, 0, -1], "screened hybrid": [1, 0, -1]}, "charge_transition_levels": [{"transition": "(+2/+1)", "from_the_vacuum_eV": {"HSE06": -5.55, "screened hybrid": -5.47, "r²SCAN+rVV10": -5.52, "rev-vdW-DF2": -5.47, "r²SCAN+rVV10 with spin–orbit coupling": -5.5}, "above_the_valence_band_eV": {"HSE06": -0.33, "screened hybrid": -0.07, "r²SCAN+rVV10": -0.44, "rev-vdW-DF2": -0.39, "r²SCAN+rVV10 with spin–orbit coupling": -0.56}, "below_the_conduction_band_eV": {"HSE06": 1.9, "screened hybrid": 1.98, "r²SCAN+rVV10": 1.62, "rev-vdW-DF2": 1.5, "r²SCAN+rVV10 with spin–orbit coupling": 1.59}}, {"transition": "(+1/0)", "from_the_vacuum_eV": {"HSE06": -4.62, "screened hybrid": -4.58, "r²SCAN+rVV10": -4.66, "rev-vdW-DF2": -4.79, "r²SCAN+rVV10 with spin–orbit coupling": -4.66}, "above_the_valence_band_eV": {"HSE06": 0.59, "screened hybrid": 0.82, "r²SCAN+rVV10": 0.42, "rev-vdW-DF2": 0.29, "r²SCAN+rVV10 with spin–orbit coupling": 0.28}, "below_the_conduction_band_eV": {"HSE06": 0.98, "screened hybrid": 1.09, "r²SCAN+rVV10": 0.76, "rev-vdW-DF2": 0.82, "r²SCAN+rVV10 with spin–orbit coupling": 0.75}}, {"transition": "(0/-1)", "from_the_vacuum_eV": {"HSE06": -3.89, "screened hybrid": -3.76, "r²SCAN+rVV10": -3.84, "rev-vdW-DF2": -3.8, "r²SCAN+rVV10 with spin–orbit coupling": -3.81}, "above_the_valence_band_eV": {"HSE06": 1.32, "screened hybrid": 1.64, "r²SCAN+rVV10": 1.24, "rev-vdW-DF2": 1.28, "r²SCAN+rVV10 with spin–orbit coupling": 1.13}, "below_the_conduction_band_eV": {"HSE06": 0.25, "screened hybrid": 0.27, "r²SCAN+rVV10": -0.07, "rev-vdW-DF2": -0.17, "r²SCAN+rVV10 with spin–orbit coupling": -0.09}}, {"transition": "(-1/-2)", "from_the_vacuum_eV": {"HSE06": -3.32, "screened hybrid": -3.26, "r²SCAN+rVV10": -3.29, "rev-vdW-DF2": -3.26, "r²SCAN+rVV10 with spin–orbit coupling": -3.27}, "above_the_valence_band_eV": {"HSE06": 1.89, "screened hybrid": 2.14, "r²SCAN+rVV10": 1.79, "rev-vdW-DF2": 1.82, "r²SCAN+rVV10 with spin–orbit coupling": 1.68}, "below_the_conduction_band_eV": {"HSE06": -0.32, "screened hybrid": -0.24, "r²SCAN+rVV10": -0.62, "rev-vdW-DF2": -0.71, "r²SCAN+rVV10 with spin–orbit coupling": -0.64}, "notes_on_the_results": {"caution": ["In HSE06 and the screened hybrid the perfect sheet's own level for trapped electrons is deeper than this one or within 0.2 eV of it, so in this step the defect holds them little better, if at all."]}}], "agreement_of_the_methods": "HSE06, r²SCAN+rVV10 and rev-vdW-DF2 disagree on the sign of the formation energy from the elements, and span 0.30 eV, or 107% of the largest. HSE06, screened hybrid, r²SCAN+rVV10 and rev-vdW-DF2 agree on its charge at mid-gap. From the vacuum, the 4 functionals' (+2/+1) levels span 0.08 eV, or 5% of HSE06's gap. From the vacuum, the 4 functionals' (+1/0) levels span 0.21 eV, or 13% of HSE06's gap. From the vacuum, the 4 functionals' (0/-1) levels span 0.13 eV, or 8% of HSE06's gap. From the vacuum, the 4 functionals' (-1/-2) levels span 0.06 eV, or 4% of HSE06's gap.", "states": [{"charge": 2, "method": "HSE06", "net_spin_μB": 0, "structure": "One Re lies 0.07 Å along the normal and 0.09 Å sideways from a site of Mo, with 1 F at 2.21 Å, 5 Te at 2.67 (×2) and 2.69 (×3) Å and 6 Mo at 3.34 (×2), 3.44 (×2) and 3.56 (×2) Å. One F lies 0.72 Å inwards from a site of Te, with 1 Re at 2.21 Å and 2 Mo at 2.25 Å. The two sites are 2.71 Å apart. The Re and the F are 2.21 Å apart.", "Bader_charges_e": ["Re +0.31", "F -0.75"], "one_electron_levels_in_the_gap_eV": {"HSE06": ["1.17: empty, 53% on Mo, 24% on Re, 21% on Te", "1.28: empty, 42% on Mo, 27% on Re, 23% on Te, 8% on F", "1.34: empty, 65% on Mo, 24% on Te, 8% on Re"], "r²SCAN+rVV10 with spin–orbit coupling": ["0.62 (×2): empty", "0.72 (×2): empty", "0.86 (×2): empty", "1.00 (×2): empty"]}, "charge_correction_eV": 2.55, "nearest_atoms": ["Re 0.00 -0.95 -0.13", "F 0.00 0.95 1.00", "Mo -1.68 1.95 -0.11", "Mo 1.68 1.95 -0.11", "Te 1.68 -1.97 1.71", "Te -1.68 -1.97 1.71", "Te -1.71 -2.06 -1.84", "Te 1.72 -2.06 -1.84", "Te 0.00 0.98 -2.00", "Te 1.72 3.94 1.73", "Te -1.72 3.94 1.73", "Te 3.42 1.00 1.73", "Te -3.42 1.00 1.73", "Mo -3.44 -1.01 -0.07", "Mo 3.44 -1.01 -0.07", "Mo -1.73 -4.06 -0.02", "Mo 1.73 -4.06 -0.02", "Mo 0.00 4.97 -0.06"]}, {"charge": 1, "method": "HSE06", "net_spin_μB": 1, "structure": "One Re lies 0.18 Å along the normal and 0.15 Å sideways from a site of Mo, with 5 Te at 2.64 (×2) and 2.68 (×3) Å and 6 Mo at 3.38 (×2), 3.43 (×2) and 3.61 (×2) Å. One F lies 0.58 Å inwards and 0.38 Å sideways from a site of Te, with 2 Mo at 2.15 Å. The two sites are 2.71 Å apart. The Re and the F are 2.92 Å apart.", "largest_moments_μB": ["Re 1.01", "Mo -0.05", "Mo -0.05"], "Bader_charges_e": ["Re +0.22", "F -0.76"], "one_electron_levels_in_the_gap_eV": {"HSE06": ["1.40 (×2): up, empty, 66% on Mo, 22% on Te, 12% on Re", "1.32: down, empty, 37% on Mo, 33% on Re, 25% on Te, 5% on F"], "r²SCAN+rVV10 with spin–orbit coupling": ["0.71: empty", "0.90 (×2): empty"]}, "charge_correction_eV": 0.64, "nearest_atoms": ["Re 0.00 -1.28 -0.25", "F 0.00 1.28 1.16", "Mo 1.66 1.92 -0.04", "Mo -1.66 1.92 -0.05", "Te 1.67 -2.09 1.69", "Te -1.67 -2.09 1.69", "Te -1.80 -2.20 -1.94", "Te 1.80 -2.20 -1.94", "Te 0.00 0.82 -1.88", "Te -1.73 3.92 1.77", "Te 1.73 3.92 1.77", "Mo 1.77 -4.15 -0.07", "Mo -1.77 -4.15 -0.07", "Te 3.40 0.91 1.75", "Te -3.40 0.91 1.75", "Mo -3.42 -1.10 -0.06", "Mo 3.42 -1.10 -0.06", "Mo 0.00 4.93 -0.03"]}, {"charge": 0, "method": "HSE06", "net_spin_μB": 0, "structure": "One Re lies 0.25 Å along the normal and 0.21 Å sideways from a site of Mo, with 5 Te at 2.61 (×2), 2.64 and 2.67 (×2) Å and 4 Mo at 3.35 (×2) and 3.49 (×2) Å. One F lies 0.51 Å inwards and 0.49 Å sideways from a site of Te, with 2 Mo at 2.13 Å. The two sites are 2.70 Å apart. The Re and the F are 3.15 Å apart.", "Bader_charges_e": ["Re +0.16", "F -0.76"], "one_electron_levels_in_the_gap_eV": {"HSE06": ["0.30: filled, 45% on Re, 27% on Te, 24% on Mo, 5% on F"], "r²SCAN+rVV10 with spin–orbit coupling": ["0.33 (×2): filled"]}, "nearest_atoms": ["Re 0.00 -1.37 -0.32", "F 0.00 1.37 1.24", "Mo 1.64 1.90 -0.02", "Mo -1.64 1.90 -0.02", "Te 1.65 -2.10 1.64", "Te -1.65 -2.10 1.64", "Te 1.84 -2.24 -1.95", "Te -1.84 -2.24 -1.96", "Te 0.00 0.78 -1.86", "Te 1.73 3.90 1.78", "Te -1.73 3.90 1.78", "Mo -1.79 -4.18 -0.09", "Mo 1.79 -4.18 -0.09", "Te -3.40 0.87 1.75", "Te 3.40 0.87 1.75", "Mo -3.47 -1.14 -0.07", "Mo 3.47 -1.14 -0.07", "Mo 0.00 4.92 -0.02", "Te 0.00 -5.23 -1.84"], "next_states_found": [{"higher_by_eV": {"HSE06": 0.09}, "net_spin_μB": 2, "structure": "One Re lies 0.19 Å along the normal and 0.33 Å sideways from a site of Mo, with 5 Te at 2.61, 2.66 (×2) and 2.71 (×2) Å and 4 Mo at 3.23, 3.31 (×2) and 3.64 Å. One F lies 0.61 Å inwards and 0.38 Å sideways from a site of Te, with 2 Mo at 2.14 and 2.16 Å. The two sites are 2.71 Å apart. The Re and the F are 3.06 Å apart. Its moments are opposed (a broken-symmetry state), so this isn't a true gap between multiplets."}]}, {"charge": -1, "method": "HSE06", "net_spin_μB": 1, "structure": "One Re lies 0.19 Å along the normal and 0.42 Å sideways from a site of Mo, with 5 Te at 2.61, 2.65 (×2), 2.69 and 2.73 Å and 3 Mo at 3.17, 3.27 and 3.35 Å. One F lies 0.60 Å inwards and 0.47 Å sideways from a site of Te, with 2 Mo at 2.13 Å. The two sites are 2.71 Å apart. The Re and the F are 3.23 Å apart.", "largest_moments_μB": ["Re 1.48", "Mo -0.94", "Mo 0.93", "Mo -0.45", "Mo -0.44", "Mo 0.13", "Mo -0.09"], "Bader_charges_e": ["Re +0.25", "F -0.76"], "one_electron_levels_in_the_gap_eV": {"HSE06": ["0.18: up, filled, 62% on Mo, 30% on Te, 8% on Re", "0.46: up, filled, 51% on Mo, 31% on Te, 17% on Re", "0.16: down, filled, 66% on Mo, 29% on Te, 5% on Re", "0.47: down, filled, 62% on Mo, 26% on Te, 11% on Re"], "r²SCAN+rVV10 with spin–orbit coupling": ["0.12: filled", "0.23: filled", "0.42: filled", "0.69: filled"]}, "charge_correction_eV": 0.64, "nearest_atoms": ["Re -0.09 -1.45 -0.25", "F 0.09 1.45 1.17", "Mo 1.71 2.17 -0.01", "Mo -1.54 2.21 -0.01", "Te 1.71 -2.02 1.67", "Te 0.05 0.83 -1.74", "Te -1.84 -2.21 -2.02", "Te -1.71 -2.11 1.73", "Te 1.86 -2.13 -1.92", "Mo -1.79 -4.12 -0.09", "Te 1.78 4.10 1.83", "Te -1.66 4.10 1.86", "Mo 1.83 -4.09 -0.07", "Te -3.28 0.93 1.68", "Mo -3.42 -1.18 -0.08", "Te 3.44 0.99 1.73", "Mo 3.56 -1.08 -0.05", "Mo 0.05 5.09 -0.01", "Te 0.04 -5.15 -1.82", "Te 0.03 -5.10 1.68"], "next_states_found": [{"higher_by_eV": {"HSE06": 0.01}, "net_spin_μB": 3, "structure": "One Re lies 0.19 Å along the normal and 0.42 Å sideways from a site of Mo, with 5 Te at 2.63 (×2), 2.67 (×2) and 2.74 Å and 4 Mo at 3.21 (×2), 3.49 and 3.52 Å. One F lies 0.62 Å inwards and 0.42 Å sideways from a site of Te, with 2 Mo at 2.15 Å. The two sites are 2.71 Å apart. The Re and the F are 3.18 Å apart. Its moments are opposed (a broken-symmetry state), so this isn't a true gap between multiplets."}, {"higher_by_eV": {"HSE06": 0.03}, "net_spin_μB": 1, "structure": "One Re lies 0.20 Å along the normal and 0.39 Å sideways from a site of Mo, with 5 Te at 2.63 (×2), 2.67 (×2) and 2.72 Å and 4 Mo at 3.23 (×2) and 3.47 (×2) Å. One F lies 0.57 Å inwards and 0.53 Å sideways from a site of Te, with 2 Mo at 2.13 Å. The two sites are 2.70 Å apart. The Re and the F are 3.30 Å apart. Its moments are opposed (a broken-symmetry state), so this isn't a true gap between multiplets."}]}, {"charge": -2, "method": "HSE06", "net_spin_μB": 0, "structure": "One Re lies 0.22 Å along the normal and 0.65 Å sideways from a site of Mo, with 5 Te at 2.59, 2.61, 2.68, 2.70 and 2.75 Å and 3 Mo at 2.98, 3.17 and 3.24 Å. One F lies 0.57 Å inwards and 0.49 Å sideways from a site of Te, with 2 Mo at 2.13 Å. The two sites are 2.71 Å apart. The Re and the F are 3.47 Å apart.", "largest_moments_μB": ["Re 1.20", "Mo -0.89", "Mo -0.80", "Mo 0.77", "Mo -0.40", "Mo -0.30", "Mo 0.13"], "Bader_charges_e": ["Re +0.21", "F -0.76"], "one_electron_levels_in_the_gap_eV": {"HSE06": ["0.17: up, filled, 63% on Mo, 30% on Te, 7% on Re", "0.32: up, filled, 63% on Mo, 31% on Te, 6% on Re", "0.48: up, filled, 45% on Mo, 35% on Te, 20% on Re", "0.10: down, filled, 71% on Mo, 28% on Te", "0.49: down, filled, 64% on Mo, 27% on Te, 8% on Re", "0.68: down, filled, 51% on Mo, 28% on Te, 21% on Re"], "r²SCAN+rVV10 with spin–orbit coupling": ["0.05: filled", "0.13: filled", "0.25: filled", "0.53 (×2): filled", "0.64: filled"]}, "charge_correction_eV": 2.6, "nearest_atoms": ["Re -0.14 -1.56 -0.28", "F 0.14 1.56 1.21", "Mo 1.76 2.26 0.01", "Mo -1.48 2.30 0.02", "Te 0.10 0.82 -1.65", "Te 1.79 -1.82 1.59", "Te -1.87 -2.15 -2.12", "Te -1.69 -2.04 1.76", "Te 1.97 -1.97 -1.88", "Mo -1.84 -4.00 -0.12", "Mo 1.92 -3.96 -0.08", "Te 1.84 4.19 1.85", "Te -1.60 4.20 1.88", "Mo -3.34 -1.11 -0.10", "Te -3.22 1.00 1.67", "Te 3.53 1.08 1.73", "Mo 3.78 -0.98 -0.06", "Te 0.08 -5.00 -1.80", "Mo 0.11 5.17 0.01", "Te 0.06 -4.95 1.64"], "next_states_found": [{"higher_by_eV": {"HSE06": 0.03}, "net_spin_μB": 2, "structure": "One Re lies 0.22 Å along the normal and 0.68 Å sideways from a site of Mo, with 5 Te at 2.60 (×2), 2.68, 2.70 and 2.77 Å and 3 Mo at 2.96, 3.15 and 3.24 Å. One F lies 0.58 Å inwards and 0.46 Å sideways from a site of Te, with 2 Mo at 2.15 Å. The two sites are 2.71 Å apart. The Re and the F are 3.46 Å apart. Its moments are opposed (a broken-symmetry state), so this isn't a true gap between multiplets."}, {"higher_by_eV": {"HSE06": 0.1}, "net_spin_μB": 4, "structure": "One Re lies 0.22 Å along the normal and 0.64 Å sideways from a site of Mo, with 5 Te at 2.60 (×2), 2.69 (×2) and 2.76 Å and 3 Mo at 2.98, 3.16 and 3.25 Å. One F lies 0.57 Å inwards and 0.49 Å sideways from a site of Te, with 2 Mo at 2.13 and 2.15 Å. The two sites are 2.71 Å apart. The Re and the F are 3.46 Å apart."}]}], "lowest_neutral_shapes_of_the_search": [{"method": "r²SCAN+rVV10, roughly, in the small cell", "above_the_lowest_eV": 0.0, "net_spin_μB": 0, "structure": "One Re lies 0.24 Å along the normal and 0.23 Å sideways from a site of Mo, with 5 Te at 2.62 (×2), 2.65 and 2.68 (×2) Å and 4 Mo at 3.37 (×2) and 3.52 (×2) Å. One F lies 0.52 Å inwards and 0.51 Å sideways from a site of Te, with 2 Mo at 2.14 Å. The two sites are 2.71 Å apart. The Re and the F are 3.18 Å apart."}, {"method": "r²SCAN+rVV10, roughly, in the small cell", "above_the_lowest_eV": 0.14, "net_spin_μB": 2, "structure": "One Re lies 0.18 Å along the normal and 0.34 Å sideways from a site of Mo, with 5 Te at 2.62, 2.65, 2.68 and 2.71 (×2) Å and 3 Mo at 3.23, 3.31 and 3.39 Å. One F lies 0.61 Å inwards and 0.38 Å sideways from a site of Te, with 2 Mo at 2.15 and 2.17 Å. The two sites are 2.71 Å apart. The Re and the F are 3.05 Å apart."}, {"method": "r²SCAN+rVV10, roughly, in the small cell", "above_the_lowest_eV": 0.26, "net_spin_μB": 2, "structure": "One Re lies 0.17 Å along the normal and 0.10 Å sideways from a site of Mo, with 5 Te at 2.65 (×2) and 2.69 (×3) Å and 6 Mo at 3.46 (×2), 3.51 (×2), 3.56 and 3.62 Å. One F lies 0.63 Å inwards and 0.45 Å sideways from a site of Te, with 2 Mo at 2.19 Å. The two sites are 2.71 Å apart. The Re and the F are 2.92 Å apart."}, {"method": "r²SCAN+rVV10, roughly, in the small cell", "above_the_lowest_eV": 0.35, "net_spin_μB": 2, "structure": "One Re lies 0.14 Å sideways from a site of Mo, with 1 F at 2.21 Å, 5 Te at 2.64, 2.66, 2.70 (×2) and 2.71 Å and 5 Mo at 3.38, 3.43, 3.52, 3.56 and 3.64 Å. One F lies 0.64 Å inwards and 0.43 Å sideways from a site of Te, with 1 Mo at 2.18 Å and 1 Re at 2.21 Å. From it, that site's other neighbours are 1 Mo at 2.85 Å. The two sites are 2.72 Å apart. The Re and the F are 2.21 Å apart."}], "run_times": ["r²SCAN+rVV10 single point in our DFT code (36 atoms): 14 s on 4 vCPUs (AMD EPYC).", "r²SCAN+rVV10 rough relaxations of the search, up to eight in turn, in our DFT code, 21 runs (36 atoms): 35 to 1,770 s each on 4 vCPUs (AMD EPYC 9755).", "relaxations with a learned potential, and not DFT (36 atoms): 5 s on one shared H100.", "r²SCAN+rVV10 single point in our DFT code, 7 runs (108 atoms): 46 to 416 s each on 16 vCPUs (AMD EPYC, AMD EPYC 9755, Intel Xeon 6975P-C).", "r²SCAN+rVV10 relaxation in our DFT code, 14 runs (108 atoms): 184 to 1,145 s each on 16 vCPUs (AMD EPYC 9755, Intel Xeon 6975P-C, Intel Xeon Platinum 8488C).", "HSE06 single point in our DFT code (108 atoms): 408 s on 16 vCPUs (AMD EPYC).", "HSE06 relaxation in our DFT code, 23 runs (108 atoms): 17 to 185 s each on one H100.", "HSE06 search for a lower electronic state in our DFT code, 6 runs (108 atoms): 67 to 230 s each on one H100.", "r²SCAN+rVV10 search for a lower electronic state in our DFT code, 4 runs (108 atoms): 728 to 2,688 s each on 16 vCPUs (AMD EPYC 9755).", "screened hybrid single point in our DFT code (108 atoms): 43 s on one H200.", "screened hybrid single point with a search for a lower electronic state in our DFT code, 5 runs (108 atoms): 94 to 252 s each on one H100.", "rev-vdW-DF2 single point in our DFT code (108 atoms): 52 s on 16 vCPUs (AMD EPYC).", "rev-vdW-DF2 relaxation with a search for a lower electronic state in our DFT code, 5 runs (108 atoms): 184 to 1,203 s each on 16 vCPUs (AMD EPYC 9755).", "r²SCAN+rVV10 spin–orbit single point in our DFT code (108 atoms): 17 s on one H100.", "r²SCAN+rVV10 spin–orbit single point with a search for a lower electronic state in our DFT code, 5 runs (108 atoms): 34 to 92 s each on one H100.", "r²SCAN+rVV10 search for a lower electronic state in our DFT code, in which at least one calculation stopped for want of memory (108 atoms): 623 s on 16 vCPUs (AMD EPYC 9755).", "r²SCAN+rVV10 search for a lower electronic state in our DFT code (108 atoms): 41 s on one H100."]}